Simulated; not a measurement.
{"property": "binding energies and charge levels of a defect pair", "host": "α-Al₂O₃", "formula": "Al2O3", "space_group": "R-3c", "defect": "N on a site of O next to Zn on a site of Al", "symbol": "N_O–Zn_Al", "method": "The defects' values and the gaps are calculated by DFT, and not measured. The main ones are the hybrid HSE06's, with PBE0's and r²SCAN's beside them where those were obtained. The program is the DFT code, a plane-wave PAW code, at 420 eV, with one mean-value k-point in each supercell. In every functional the cell is held at r²SCAN's lattice, and the host's sites and the distances between them are r²SCAN's. At each charge r²SCAN relaxed many starts in the small cell (sites, bonds made or broken, spins and random moves), and the best of those in the main cell. HSE06 then relaxed the best few at the charges that might be stable, with further starts where a carrier might settle on one atom. PBE0, whose gap is wider, relaxed HSE06's lowest states again. Charged cells have Kumagai and Oba's correction (Phys. Rev. B 89, 195205), by our own code, with the static permittivity. Band edges are the perfect crystal's in the same functional, a hybrid's from a coarse mesh plus r²SCAN's change to a fine one, and they aren't shifted to the measured gap. As a check of the size, r²SCAN's lowest structures were relaxed again in the large cell. There is no spin–orbit coupling, dispersion term or vibrational energy. Each run's spin is collinear and fixed. Open shells with no net spin were tried only on dangling bonds in a covalent crystal, or where some moments had turned over by themselves. Holes on separate anions were mostly tried only with parallel spins, so their net spin is undecided.", "known_error": "Against 60 measured levels of pairs, most of them in Si and none a deep one in an oxide, this method's HSE06 missed by 0.09 eV on average and by at most 0.42, so close levels or spins may be in the wrong order, and 14 of the 60 came out metastable or at or beyond a band's edge. Against 18 measured binding energies HSE06 missed by 0.21 eV on average and by at most 0.74, nearly always binding too strongly. Other functionals' values weren't checked against measurements. Levels in wide-gap oxides and nitrides are probably less sure, since they move with the share of exact exchange. The large cell moved about 95% of r²SCAN's levels and bindings by 0.09 eV or less, though it tends to move a layered host's further. Searching 61 defects again, with three times the random moves, found a lower state in HSE06 for 5 of them, by 0.2 to 0.5 eV, and at 7 of 183 stable charges.", "definitions": "The two parts are nearest neighbours of their kinds of site, and an interstitial lies beside its partner or on an atom beside it. A binding energy is the separate parts' energy less the pair's, so it's positive where they attract. At a fixed charge the parts share it in the cheapest way that their counted states allow, which may leave a hole (h⁺) or an electron (e⁻) to the crystal. At a given Fermi level each has its own stable charge, and electrons come and go at that level. A neutral defect is the lowest of its neutral state and its charged ones with their carriers given to the crystal, at the band's edge or self-trapped. Each charge has the lowest sites, shape and spin that were found for it, so a level may join states on unlike sites. Levels are thermodynamic. Stable charges, structures and unlabelled values are HSE06's. A level at or just beyond an edge is of a localised state, and may lie inside the real gap, above all where HSE06's is too narrow. Another functional's values are for the same charges, from its own valence band, and may lie outside its own gap. They're left out where no such state was obtained in it, or its lowest isn't counted. A state isn't counted if a carrier has over 30% of its weight spread on the far half of the atoms, so shallow, hydrogen-like levels are missing, and such a donor or acceptor shows as charged across the gap. Nor is one in which the host breaks down at an extreme charge, by joining its anions with more holes than the parts bring or by further atoms leaving their sites, though most that have a milder charge's shape do count, as do most pairs with v_O at +2. Such states weren't searched in full. A state's energy is its cell's less the perfect cell's, with its electrons exchanged at the valence band's top and no reservoir for its atoms. Its nearest atoms are in Å from its middle. An atom's moment is the spin in its share of the cell, which can be a neighbour's dangling bond's. A small v is a vacancy.", "notes_with_values_in_HSE06_unless_they_name_another_method": ["Some of these results are doubtful; see the notes after them."], "band_gap_eV": {"HSE06": 8.11, "PBE0": 8.86, "r2SCAN": 7.14}, "binding_energies": {"at_fixed_charge": [{"reaction": "N_O(+3) + Zn_Al(+1) → N_O–Zn_Al(+4)", "binding_eV": {"HSE06": 1.67, "PBE0": 1.69, "r2SCAN": 0.77, "r2SCAN_in_the_large_cell": 0.74}}, {"reaction": "N_O(+3) + Zn_Al(0) → N_O–Zn_Al(+3)", "doubt": "Undecided, since in HSE06 it would move by +0.9 eV with the rearranged states that aren't counted.", "binding_eV": {"HSE06": 2.08, "PBE0": 2.11}}, {"reaction": "N_O(+2) + Zn_Al(0) → N_O–Zn_Al(+2)", "binding_eV": {"HSE06": 2.15, "PBE0": 2.17, "r2SCAN": 1.37, "r2SCAN_in_the_large_cell": 1.37}}, {"reaction": "N_O(+1) + Zn_Al(-1) → N_O–Zn_Al(0)", "binding_eV": {"HSE06": 0.96, "PBE0": 0.97, "r2SCAN": 1.06, "r2SCAN_in_the_large_cell": 1.07}}, {"reaction": "N_O(0) + Zn_Al(-1) → N_O–Zn_Al(-1)", "binding_eV": {"HSE06": 0.19, "PBE0": 0.19, "r2SCAN": 0.22, "r2SCAN_in_the_large_cell": 0.23}}, {"reaction": "N_O(-1) + Zn_Al(-1) → N_O–Zn_Al(-2)", "binding_eV": {"HSE06": -0.65, "PBE0": -0.65, "r2SCAN": -0.64, "r2SCAN_in_the_large_cell": -0.64}}], "by_fermi_level_in_HSE06": [{"fermi_level": "the valence band's top", "reaction": "N_O(+4) + Zn_Al(+1) + e⁻ → N_O–Zn_Al(+4)", "doubt": "Undecided, since in HSE06 it would move by +0.4 eV with the rearranged states that aren't counted.", "binding_eV": {"HSE06": 1.49}}, {"fermi_level": "mid-gap", "reaction": "N_O(-1) + Zn_Al(-1) → N_O–Zn_Al(-2)", "binding_eV": {"HSE06": -0.65}}, {"fermi_level": "the conduction band's bottom", "reaction": "N_O(-1) + Zn_Al(-1) → N_O–Zn_Al(-2)", "binding_eV": {"HSE06": -0.65}}], "between_neutral_defects_in_HSE06": {"binding_eV": {"HSE06": 1.21}, "with_their_carriers_in_the_crystal": []}, "further_apart_in_r2SCAN": {"charge": -2, "about": "Some pairings beyond nearest neighbours, on the nearest pair's kinds of site, each relaxed once at its spin, with no search. A negative energy means that it's bound more strongly.", "pairings": [{"sites_apart_Å": 3.22, "energy_above_the_nearest_pair_eV": {"r2SCAN": -0.26}}, {"sites_apart_Å": 3.43, "energy_above_the_nearest_pair_eV": {"r2SCAN": -0.35}}, {"sites_apart_Å": 3.56, "energy_above_the_nearest_pair_eV": {"r2SCAN": -0.26}}, {"sites_apart_Å": 3.86, "energy_above_the_nearest_pair_eV": {"r2SCAN": -0.16}}, {"sites_apart_Å": 4.16, "energy_above_the_nearest_pair_eV": {"r2SCAN": -0.16}}, {"sites_apart_Å": 4.33, "energy_above_the_nearest_pair_eV": {"r2SCAN": -0.25}}]}}, "stable_charges_in_HSE06": [4, 3, 2, 0, -1, -2], "charge_transition_levels": [{"transition": "(+4/+3)", "above_valence_band_eV": {"HSE06": 0.15, "PBE0": 0.5}, "below_conduction_band_in_HSE06_eV": 7.96}, {"transition": "(+3/+2)", "above_valence_band_eV": {"HSE06": 0.9, "PBE0": 1.28}, "below_conduction_band_in_HSE06_eV": 7.21}, {"transition": "(+2/0)", "above_valence_band_eV": {"HSE06": 1.66, "PBE0": 2.04, "r2SCAN": 0.58, "r2SCAN_in_the_large_cell": 0.58}, "below_conduction_band_in_HSE06_eV": 6.45}, {"transition": "(0/-1)", "above_valence_band_eV": {"HSE06": 2.04, "PBE0": 2.43, "r2SCAN": 1.38, "r2SCAN_in_the_large_cell": 1.38}, "below_conduction_band_in_HSE06_eV": 6.06}, {"transition": "(-1/-2)", "above_valence_band_eV": {"HSE06": 3.77, "PBE0": 4.16, "r2SCAN": 3.09, "r2SCAN_in_the_large_cell": 3.09}, "below_conduction_band_in_HSE06_eV": 4.33}], "levels_of_metastable_charges_between": [{"transition": "(+2/+1)", "above_valence_band_eV": {"HSE06": 1.77, "r2SCAN": 0.71}, "below_conduction_band_in_HSE06_eV": 6.34}, {"transition": "(+1/0)", "above_valence_band_eV": {"HSE06": 1.54, "r2SCAN": 0.45}, "below_conduction_band_in_HSE06_eV": 6.56}], "parts_alone": {"N_O": {"stable_charges_in_HSE06": [4, 3, 2, 1, 0, -1], "charge_transition_levels": [{"transition": "(+4/+3)", "above_valence_band_eV": {"HSE06": 0.18, "PBE0": 0.57, "r2SCAN": -0.63, "r2SCAN_in_the_large_cell": -0.61}, "below_conduction_band_in_HSE06_eV": 7.92}, {"transition": "(+3/+2)", "above_valence_band_eV": {"HSE06": 0.97, "PBE0": 1.35, "r2SCAN": -0.07, "r2SCAN_in_the_large_cell": -0.07}, "below_conduction_band_in_HSE06_eV": 7.14}, {"transition": "(+2/+1)", "above_valence_band_eV": {"HSE06": 1.11, "PBE0": 1.5, "r2SCAN": 0.1, "r2SCAN_in_the_large_cell": 0.1}, "below_conduction_band_in_HSE06_eV": 7.0}, {"transition": "(+1/0)", "above_valence_band_eV": {"HSE06": 1.27, "PBE0": 1.65, "r2SCAN": 0.53, "r2SCAN_in_the_large_cell": 0.54}, "below_conduction_band_in_HSE06_eV": 6.84}, {"transition": "(0/-1)", "above_valence_band_eV": {"HSE06": 2.94, "PBE0": 3.32, "r2SCAN": 2.23, "r2SCAN_in_the_large_cell": 2.23}, "below_conduction_band_in_HSE06_eV": 5.17}]}, "Zn_Al": {"stable_charges_in_HSE06": [1, 0, -1], "charge_transition_levels": [{"transition": "(+1/0)", "above_valence_band_eV": {"HSE06": 0.56, "PBE0": 0.92, "r2SCAN": 0.24, "r2SCAN_in_the_large_cell": 0.25}, "below_conduction_band_in_HSE06_eV": 7.55}, {"transition": "(0/-1)", "above_valence_band_eV": {"HSE06": 1.02, "PBE0": 1.38, "r2SCAN": 0.76, "r2SCAN_in_the_large_cell": 0.77}, "below_conduction_band_in_HSE06_eV": 7.09}]}}, "states": [{"method": "HSE06", "charge": 6, "stable_for_fermi_levels_eV": null, "net_spin_μB": 0, "structure": "One N lies 0.92 Å from a 6-fold site of Al, with 3 O at 1.19 to 1.28 Å. One Zn lies between the sites, with 5 O at 1.92 to 2.09 Å and 2 Al at 2.30 to 2.35 Å. A 4-fold site of O is empty, 2.69 Å from the N and 1.84 Å from the Zn. Those two atoms are 3.35 Å apart. Of the host's other atoms, these have drawn apart: Al–O from 1.86 to 2.47 Å and O–Al from 1.97 to 2.63 Å.", "energy_eV": {"HSE06": -2592.009}, "of_which_Kumagai_Oba_correction_eV": 5.948}, {"method": "HSE06", "charge": 5, "stable_for_fermi_levels_eV": null, "net_spin_μB": 1, "structure": "One N lies between the sites, with 2 O at 1.24 to 1.26 Å and 1 Zn at 2.21 Å. One Zn lies between the sites, with 5 O at 1.88 to 2.19 Å and 1 N at 2.21 Å. A 6-fold site of Al is empty, 1.06 Å from the N and 1.42 Å from the Zn. A 4-fold site of O is empty, 1.63 Å from the N and 1.81 Å from the Zn. The two empty sites are 1.86 Å apart. Those two atoms are 2.21 Å apart. Of the host's other atoms, these have drawn apart: Al–O from 1.86 to 2.49 Å. Its largest moments, in μB, are 0.70 on O and 0.26 on O.", "energy_eV": {"HSE06": -2592.731}, "of_which_Kumagai_Oba_correction_eV": 4.161}, {"method": "HSE06", "charge": 4, "stable_for_fermi_levels_eV": [0.0, 0.15], "net_spin_μB": 0, "structure": "One N lies between the sites, with 2 O at 1.24 to 1.26 Å and 1 Zn at 2.18 Å. One Zn lies between the sites, with 5 O at 1.87 to 2.21 Å and 1 N at 2.18 Å. A 6-fold site of Al is empty, 1.11 Å from the N and 1.41 Å from the Zn. A 4-fold site of O is empty, 1.53 Å from the N and 1.82 Å from the Zn. The two empty sites are 1.86 Å apart. Those two atoms are 2.18 Å apart. Of the host's other atoms, these have drawn apart: Al–O from 1.86 to 2.62 Å.", "energy_eV": {"HSE06": -2593.151}, "of_which_Kumagai_Oba_correction_eV": 2.704, "nearest_atoms": ["N -0.32 0.20 -0.94", "Zn 0.36 -0.62 0.97", "O 0.64 0.66 -1.57", "O -1.05 -0.51 -1.67", "O 2.14 -0.61 0.39", "O -0.70 -2.08 0.44", "O 1.09 -1.79 -1.96", "O 1.12 0.79 2.42", "O 1.06 -1.95 2.51", "Al -2.31 0.81 1.39", "Al 0.37 2.36 1.89", "Al 0.33 2.57 -0.91", "O -1.27 -0.43 2.45", "O 1.66 2.18 0.37", "O -1.29 2.29 -1.70", "O -0.44 3.43 0.47", "O -1.32 2.06 2.52", "Al 0.34 -0.54 3.54"], "next_state_found": {"method": "HSE06", "higher_by_eV": {"HSE06": 0.21}, "net_spin_μB": 2, "structure": "One N lies between the sites, with 2 O at 1.33 to 1.35 Å and 1 Zn at 2.05 Å. One Zn lies between the sites, with 5 O at 1.89 to 2.26 Å and 1 N at 2.05 Å. A 6-fold site of Al is empty, 1.02 Å from the N and 1.34 Å from the Zn. A 4-fold site of O is empty, 1.55 Å from the N and 1.75 Å from the Zn. The two empty sites are 1.86 Å apart. Those two atoms are 2.05 Å apart. Its largest moments, in μB, are 0.77 on O, 0.62 on N, 0.17 on O and 0.11 on O."}}, {"method": "HSE06", "charge": 3, "stable_for_fermi_levels_eV": [0.15, 0.9], "net_spin_μB": 1, "structure": "One N lies between the sites, with 2 O at 1.33 to 1.34 Å and 1 Zn at 2.03 Å. One Zn lies between the sites, with 5 O at 1.88 to 2.28 Å and 1 N at 2.03 Å. A 6-fold site of Al is empty, 1.06 Å from the N and 1.31 Å from the Zn. A 4-fold site of O is empty, 1.49 Å from the N and 1.77 Å from the Zn. The two empty sites are 1.86 Å apart. Those two atoms are 2.03 Å apart. Its largest moments, in μB, are 0.61 on N, 0.17 on O and 0.10 on O.", "energy_eV": {"HSE06": -2593.001}, "of_which_Kumagai_Oba_correction_eV": 1.537, "nearest_atoms": ["N -0.24 0.22 -0.88", "Zn 0.33 -0.60 0.89", "O 0.72 0.73 -1.65", "O -1.11 -0.43 -1.68", "O 2.15 -0.65 0.42", "O -0.72 -2.10 0.47", "O 1.06 -1.81 -1.91", "Al -2.32 0.80 1.40", "Al 0.35 2.34 1.87", "Al 0.31 2.46 -0.95", "O 1.10 0.77 2.42", "O 1.04 -1.99 2.53", "O -1.30 -0.44 2.47", "O 1.66 2.15 0.39", "O -0.45 3.38 0.45", "O -1.34 2.32 -1.73", "Al 0.39 -0.65 -3.20", "O -1.34 2.04 2.52"], "next_state_found": {"method": "HSE06", "higher_by_eV": {"HSE06": 0.21}, "net_spin_μB": 1, "structure": "One N lies between the sites, with 2 O at 1.35 to 1.36 Å and 1 Zn at 2.24 Å. One Zn lies 0.31 Å from a 6-fold site of Al, with 5 O at 1.83 to 2.31 Å and 1 N at 2.24 Å. A 4-fold site of O is empty, 1.37 Å from the N and 2.01 Å from the Zn. Those two atoms are 2.24 Å apart. Of the host's other atoms, these have drawn apart: O–Al from 1.97 to 2.74 Å. Its largest moments, in μB, are 0.60 on N, 0.15 on O and 0.12 on O."}}, {"method": "HSE06", "charge": 2, "stable_for_fermi_levels_eV": [0.9, 1.66], "net_spin_μB": 0, "structure": "One N lies between the sites, with 2 O at 1.46 Å and 2 Al at 1.92 Å. One Zn lies on a 6-fold site of Al, with 5 O at 1.91 to 2.13 Å. A 4-fold site of O is empty, 1.47 Å from the N and 1.92 Å from the Zn. Those two atoms are 2.94 Å apart.", "energy_eV": {"HSE06": -2592.104}, "of_which_Kumagai_Oba_correction_eV": 0.727, "nearest_atoms": ["N 0.24 1.37 0.25", "Zn 0.27 -1.47 -0.52", "O 1.69 1.47 0.31", "O -0.42 2.68 0.24", "O 1.98 -1.47 0.31", "Al 0.20 1.35 2.17", "O -0.78 -2.84 0.31", "Al 0.23 1.34 -1.67", "O 1.02 -2.70 -1.99", "O -1.26 -1.35 -1.91", "O 1.03 -0.13 -2.00", "Al -2.40 -0.04 1.25"], "next_state_found": {"method": "HSE06", "higher_by_eV": {"HSE06": 0.3}, "net_spin_μB": 0, "structure": "One N lies between the sites, with 2 O at 1.46 to 1.47 Å, 2 Al at 2.09 to 2.23 Å and 1 Zn at 2.13 Å. One Zn lies on a 6-fold site of Al, with 5 O at 1.85 to 2.25 Å and 1 N at 2.13 Å. A 4-fold site of O is empty, 1.17 Å from the N and 1.93 Å from the Zn. Those two atoms are 2.13 Å apart. Of the host's other atoms, these have drawn apart: O–Al from 1.97 to 2.67 Å."}}, {"method": "HSE06", "charge": 1, "stable_for_fermi_levels_eV": null, "net_spin_μB": 1, "structure": "One N lies 0.63 Å from a 4-fold site of O, with 1 O at 1.41 Å, 2 Al at 1.94 to 2.03 Å and 1 Zn at 2.22 Å. One Zn lies 0.35 Å from a 6-fold site of Al, with 5 O at 1.83 to 2.34 Å and 1 N at 2.22 Å. Those two atoms are 2.22 Å apart. Of the host's other atoms, these have drawn apart: O–Al from 1.97 to 2.95 Å. Its largest moments, in μB, are 0.71 on N and 0.12 on O.", "energy_eV": {"HSE06": -2590.335}, "of_which_Kumagai_Oba_correction_eV": 0.196}, {"method": "HSE06", "charge": 0, "stable_for_fermi_levels_eV": [1.66, 2.04], "net_spin_μB": 2, "structure": "One N lies on a 4-fold site of O, with 3 Al at 1.90 to 2.23 Å and 1 Zn at 2.28 Å. One Zn lies on a 6-fold site of Al, with 5 O at 1.91 to 2.22 Å and 1 N at 2.28 Å. Those two atoms are 2.28 Å apart. Its largest moments, in μB, are 1.54 on N.", "energy_eV": {"HSE06": -2588.792}, "of_which_Kumagai_Oba_correction_eV": 0, "nearest_atoms": ["N -0.84 -0.01 -0.77", "Zn 0.84 0.01 0.77", "Al -1.61 -1.46 0.19", "O 2.63 -0.08 1.44", "O 0.02 1.64 1.41", "O -0.20 -1.47 1.47", "Al -1.59 1.53 -1.70", "O 1.55 -1.21 -0.83", "O 1.54 1.35 -0.86", "Al 0.92 0.08 -2.12"], "next_state_found": {"method": "HSE06", "higher_by_eV": {"HSE06": 0.64}, "net_spin_μB": 0, "structure": "One N lies 0.37 Å from a 4-fold site of O, with 1 O at 1.61 Å, 3 Al at 1.88 to 2.16 Å and 1 Zn at 2.17 Å. One Zn lies 0.35 Å from a 6-fold site of Al, with 5 O at 1.85 to 2.39 Å and 1 N at 2.17 Å. Those two atoms are 2.17 Å apart. Of the host's other atoms, these have drawn apart: O–Al from 1.97 to 2.90 Å."}}, {"method": "HSE06", "charge": -1, "stable_for_fermi_levels_eV": [2.04, 3.77], "net_spin_μB": 1, "structure": "One N lies on a 4-fold site of O, with 3 Al at 1.86 to 1.94 Å and 1 Zn at 2.20 Å. One Zn lies on a 6-fold site of Al, with 5 O at 1.94 to 2.19 Å and 1 N at 2.20 Å. Those two atoms are 2.20 Å apart. Its largest moments, in μB, are 0.79 on N.", "energy_eV": {"HSE06": -2586.749}, "of_which_Kumagai_Oba_correction_eV": 0.142, "nearest_atoms": ["N -0.39 -0.67 0.78", "Zn 0.39 0.67 -0.78", "Al -2.08 -0.70 1.55", "Al 0.37 -2.08 -0.19", "O 1.36 2.17 -1.52", "O 1.15 -0.95 -1.54", "Al 0.34 0.70 1.94", "O -1.43 0.79 -1.49", "O 1.89 0.73 0.76", "O -0.43 2.00 0.76"], "next_state_found": {"method": "HSE06", "higher_by_eV": {"HSE06": 0.19}, "net_spin_μB": 1, "structure": "One N lies on a 4-fold site of O, with 3 Al at 1.86 to 1.97 Å and 1 Zn at 1.94 Å. One Zn lies on a 6-fold site of Al, with 1 N at 1.94 Å and 5 O at 1.95 to 2.19 Å. Those two atoms are 1.94 Å apart. Its largest moments, in μB, are 0.77 on N."}}, {"method": "HSE06", "charge": -2, "stable_for_fermi_levels_eV": [3.77, 8.11], "net_spin_μB": 0, "structure": "One Zn lies on a 6-fold site of Al, with 1 N at 1.86 Å and 5 O at 1.95 to 2.30 Å. One N lies on a 4-fold site of O, with 3 Al at 1.79 to 1.85 Å and 1 Zn at 1.86 Å. Those two atoms are 1.86 Å apart.", "energy_eV": {"HSE06": -2582.975}, "of_which_Kumagai_Oba_correction_eV": 0.631, "nearest_atoms": ["Zn 0.38 -0.80 -0.29", "N -0.38 0.80 0.29", "Al -1.96 0.55 1.08", "Al 0.35 1.91 1.57", "Al 0.39 1.83 -1.04", "O -0.62 -2.36 0.31", "O 2.23 -0.97 0.31", "O 1.17 -2.14 -1.96", "O -1.13 -0.87 -2.00", "O 1.17 0.50 -2.02", "O -0.32 3.29 0.28", "O 1.92 1.94 0.28"], "next_state_found": {"method": "HSE06", "higher_by_eV": {"HSE06": 0.18}, "net_spin_μB": 0, "structure": "One N lies on a 4-fold site of O, with 3 Al at 1.79 to 1.86 Å and 1 Zn at 2.01 Å. One Zn lies on a 6-fold site of Al, with 5 O at 1.97 to 2.24 Å and 1 N at 2.01 Å. Those two atoms are 2.01 Å apart."}}], "search": {"charges_tried": [-4, -3, -2, -1, 0, 1, 2, 3, 4, 5, 6], "r2SCAN_relaxations_in_the_small_cell": 684, "r2SCAN_relaxations_in_the_main_cell": 89, "HSE06_relaxations": 44}, "host_crystal": {"lattice": "relaxed in r²SCAN", "primitive_cell_Å": ["-4.7587 0.0000 0.0000", "2.3794 -4.1212 0.0000", "-2.3794 1.3737 4.3315"], "atoms_Å": ["Al -4.7587 0.0000 1.9243", "Al 0.0000 -2.7474 2.4072", "Al -2.3794 -1.3737 0.2415", "Al -2.3794 -1.3737 4.0901", "O -3.3008 0.0000 3.2487", "O -1.4579 -2.7474 1.0829", "O -3.1083 -2.8586 3.2487", "O -1.6504 0.1112 1.0829", "O -0.7289 -1.2626 3.2487", "O -4.0298 -1.4849 1.0829"], "static_permittivity_in_r2SCAN_xx_yy_zz": [9.3, 9.3, 11.3], "supercells": {"small": {"atoms": 80, "nearest_image_Å": 9.5}, "main": {"atoms": 190, "nearest_image_Å": 12.7, "matrix": [[-2, -3, -1], [0, 2, -1], [3, 0, -1]], "k_point": [0.23, -0.23, -0.25]}, "large": {"atoms": 380, "nearest_image_Å": 16.1}}}, "notes_on_the_results": {"notes_with_values_in_HSE06_unless_they_name_another_method": ["N_O–Zn_Al(+4) has a charge correction of 2.7 eV, so its energy is less sure.", "N_O–Zn_Al(+3) has a state in which atoms of the host have joined or left their sites, which isn't counted, whether the host or a guest holds the further holes. It would lie under the less positive charges for a Fermi level below 1.69 eV. The state that is given lies 0.87 eV above it.", "N_O(+4) has a charge correction of 2.7 eV, so its energy is less sure.", "N_O(+1) has another spin within 0.1 eV, so its spin is undecided.", "N_O(+5) has a state in which atoms of the host have joined or left their sites, which isn't counted, whether the host or a guest holds the further holes. It would lie under the less positive charges for a Fermi level below 0.24 eV."]}, "run_times": ["search of many r²SCAN relaxations, four at a time, in the small cell, 13 runs (80 atoms): 432 to 1,689 s each on 16 vCPUs (AMD EPYC, Intel Xeon).", "r²SCAN relaxation, in the main cell, 96 runs: 32 to 268 s each on 8 vCPUs (AMD EPYC, Intel Xeon).", "HSE06 band edges, in the primitive cell (10 atoms): 9 s on 32 vCPUs (AMD EPYC).", "r²SCAN band edges, in the primitive cell, 2 runs (10 atoms): 8 to 29 s each on 32 vCPUs (AMD EPYC).", "HSE06 relaxation, in the main cell, 45 runs: 5 to 20 s each on one H100.", "r²SCAN relaxation, in the large cell: 32 s on 32 vCPUs (AMD EPYC).", "r²SCAN relaxation, in the large cell, 6 runs: 5 to 9 s each on one H100.", "PBE0 relaxation, in the main cell, 7 runs: 5 to 9 s each on one H100.", "PBE0 band edges, in the primitive cell (10 atoms): 10 s on 32 vCPUs (AMD EPYC)."]}